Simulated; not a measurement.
{"formula": "C", "crystal": "diamond", "space_group": "Fd-3m", "property": "how much a point defect lowers the lattice thermal conductivity", "of": {"defect": "W on C's site", "site": "8a (0.125, 0.125, 0.125)", "charge": -1, "unpaired_electrons": 1, "guest's_distance_from_that_site_in_r²SCAN_Å": 0.01, "masses_amu": {"W": 183.8, "C": 12.0}, "1e20_per_cm3_as_percent_of_the_atoms": 0.056}, "series": ["Defects on C's site in diamond, at a charge of −1, as scatterers of heat", "W on C's site in diamond, at each charge, as a scatterer of heat", "W on C's site in different crystals, at a charge of −1, as a scatterer of heat"], "method": {"programs": "VASP 6.6.1 for the forces, phono3py 4.13 for three-phonon scattering and the Boltzmann equation, FourPhonon 1.3 for four-phonon scattering, and our own scripts for the sum over the three lowest branches, isotope scattering (by Tamura's formula), relaxations, force constants and T-matrix", "steps": ["The defect's spin and starting structure were taken from a separate search of ours in VASP, among several structures. By that search's energies in r²SCAN, set against HSE06's band edges, this is its stable charge for Fermi levels from 4.32 to 4.77 eV above the valence-band top, in a gap of 5.3 eV.", "It was relaxed in r²SCAN in supercells of 64 and 216 sites, and from r²SCAN's structure in HSE06 and in PBEsol in 64, each at that method's own lattice constants, in a uniform background charge, with its spin held. Since one k-point can distort a defect in the small supercell, r²SCAN relaxed it there with 4 symmetric ones, and the force that one alone then leaves was taken out of the other two methods' relaxations. Its distances and stretching constants are given for the large supercell in r²SCAN, and for the small one in the other two. ", "In each of those, force constants were calculated for the guest and its first neighbours, and for any far-moved or spin-bearing atoms and their neighbours, by moves of ±0.02 Å, with symmetry used for equivalent atoms. In r²SCAN's small supercell that was done for the nearest 17 atoms, out to about the second neighbours, and every method takes the outer ones' part from there. HSE06 and PBEsol take the change from the small supercell to the large one from r²SCAN. Further out, to about 7 Å, the change in the force constants comes from the defect's strain and the pure crystal's third-order constants.", "Each phonon's rate of scattering is the T-matrix's, which holds to all orders for one defect in an endless crystal (after Mingo and others, 2010). It's averaged over the defect's orientations, multiplied by the concentration, and added to the phonon's other rates. A rate that is given for a frequency is a weighted mean over the phonons within about 12% of it, each scaled to it as the fourth power (or within about 20% and as the square, for the pure crystal's). So near a sharp resonance it can be far from the rate at that very frequency. Mass and bonds interfere, so their separate parts don't add up to the whole. A resonance here is a frequency at which one scattering channel's phase shift rises through an odd multiple of π/2, where that channel scatters as strongly as it can. It may be sharp or very broad, and is counted only if the shift goes on by at least 0.1π before it falls back. The shifts are found with the crystal's spectrum smoothed over about 0.2% of its highest frequency, so a resonance that needs a sharper feature of that spectrum, such as a flat band's edge, isn't counted. In 200 tests on coarser grids of frequencies and wavevectors, 96% gave the same result within 3%. In the others the lowest resonance moved by up to 60%, or was found on only one grid.", "The pure crystal was relaxed in each method, at 0 K and with no thermal expansion. HSE06's was relaxed in r²SCAN with the hybrid's change in the forces and stress added, as found in a supercell of 64 atoms.", "Its harmonic force constants come from moving each atom by ±0.02 Å, in r²SCAN in a supercell of 216 atoms. HSE06's and PBEsol's are those, plus the method's own difference from r²SCAN in 64 atoms. Each supercell has one k-point, away from Γ, and a cutoff of 420 eV.", "Its third- and fourth-order constants were fitted to the forces in small, randomly shaken supercells, in r²SCAN and in PBEsol. HSE06 has no fit of its own. It takes r²SCAN's, with the third order multiplied by 1.06, the ratio of the two methods' cubic forces in one shaken supercell.", "The conductivity is the lattice's alone, with three-phonon, four-phonon and natural isotope scattering, and is a mean over directions unless one is named. Relaxation times were summed over a mesh of 29,791 wavevectors, except in the three lowest branches, which our own script summed over 6,000 distinct ones that crowd towards Γ. There the three- and four-phonon rates are interpolated, with the three-phonon ones near Γ calculated on meshes two and four times as fine. For longer waves than were calculated, both are taken to fall as the square of the frequency. What the full solution of the Boltzmann equation adds to the relaxation times' result was taken from a mesh of 9,261 wavevectors, and the tunnelling between branches was added."], "known_error": "This method missed our pass mark against measurements at 300 K. For 11 impurities that give few free carriers, r²SCAN's added thermal resistivity is typically off by a factor of 1.6, either way, where the mark was 1.5. The worst three are off by 2.5 to 3, and the conductivity itself typically by 22%. Of 21 pairs of their samples that differ clearly, 15 are in the right order. A twelfth impurity gave no result. It's much worse for dopants that give free carriers. For five in Si, 3C-SiC and GaN, the measured added resistivity is typically four times r²SCAN's, and can be far more, probably because the carriers' own scattering is left out. So these values aren't those of a crystal with that many free carriers. The change in the force constants is cut off beyond the nearest atoms, in every method alike. Against r²SCAN's own forces for a frozen sound wave, on ten dopants, that put the bonds' part of the scattering off by about 10% in the middle of the acoustic band, and by a typical factor of 1.5 (2.7 at worst) at the lowest frequencies tested, either way. Against published calculations of 12 defects, r²SCAN's added resistivity is within 40% for nine. For three shallow dopants it's about two to four times smaller than theirs, which we haven't explained."}, "results": {"r²SCAN": {"mean_conductivity_at_300_K_without_free_carriers_W_per_m_K": {"pure": 2250, "1e17 per cm³": 2210, "1e18 per cm³": 2010, "1e19 per cm³": 1290, "1e20 per cm³": 375, "1e21 per cm³": 76.8}, "defects_per_cm3_that_lower_it_by": {"a tenth": 9.3e+17, "half": 1.4e+19}, "with_1e20_defects_per_cm3": {"fall_at_300_K_percent": 83, "added_thermal_resistivity_at_300_K_m_K_per_kW": 2.2, "conductivity_at_300_K_with_part_of_the_scattering_W_per_m_K": {"the change of mass alone": 489, "the change of the bonds alone": 577}, "other_conductivities_W_per_m_K": {"at 200 K": {"pure": 4770, "with_defects": 409}, "at 400 K": {"pure": 1540, "with_defects": 379}, "at 600 K": {"pure": 964, "with_defects": 358}, "with boundaries that limit free paths to 20 nm, at 300 K": {"pure": 77.9, "with_defects": 59.9}, "with boundaries that limit free paths to 100 nm, at 300 K": {"pure": 314, "with_defects": 152}, "with boundaries that limit free paths to 1000 nm, at 300 K": {"pure": 1220, "with_defects": 263}}, "below_which_half_of_the_heat_is_carried_by_relaxation_times_at_300_K": {"frequency_THz": {"pure": 14}, "free_path_nm": {"pure": 500}}, "mean_scattering_rates_of_phonons_at_300_K_per_ns": {"4 THz": {"by_the_defects": 1000, "by_their_mass_alone": 26, "by_their_bonds_alone": 0.95, "in_the_pure_crystal": 4.3}, "6 THz": {"by_the_defects": 110, "by_their_mass_alone": 1400, "by_their_bonds_alone": 5.2, "in_the_pure_crystal": 8.7}, "8 THz": {"by_the_defects": 49, "by_their_mass_alone": 240, "by_their_bonds_alone": 19, "in_the_pure_crystal": 13}, "12 THz": {"by_the_defects": 87, "by_their_mass_alone": 75, "by_their_bonds_alone": 240, "in_the_pure_crystal": 19}, "16 THz": {"by_the_defects": 190, "by_their_mass_alone": 54, "by_their_bonds_alone": 220, "in_the_pure_crystal": 21}, "24 THz": {"by_the_defects": 130, "by_their_mass_alone": 76, "by_their_bonds_alone": 120, "in_the_pure_crystal": 40}}}, "lowest_resonance": {"frequency_THz": 4.0}, "the_guest's_neighbours": [{"to": "4 C", "distance_Å": 1.87, "stretching_constant_eV_per_Å2": 34.8}], "C's_neighbours_in_the_pure_crystal": [{"to": "4 C", "distance_Å": 1.54, "stretching_constant_eV_per_Å2": 13.8}], "principal_stiffnesses_against_moving_that_atom_alone_eV_per_Å2": {"W": [48.2, 49.5, 57.9], "C in the pure crystal": [46.2, 46.2, 46.2]}}, "HSE06": {"no_result": "By the symmetry of its structure in HSE06, some of the guest's principal stiffnesses should be equal, but they came out 10% apart. So the force constants that HSE06 takes from r²SCAN don't fit that structure, and no values are given."}, "PBEsol": {"no_result": "Relaxed in PBEsol with one k-point, it left r²SCAN's structure, so it was relaxed again with 4 symmetric ones. Relaxed in PBEsol, in the small supercell with 4 symmetric k-points, its highest filled level lies only 0.07 eV below the lowest empty one of that spin. Its vibrations would then mix those levels, which force constants don't describe."}}, "agreement": "Fewer than two methods gave a result, so there's nothing to compare.", "structure": {"host": {"cell_in_Å": {"r²SCAN": {"a": 3.561}, "HSE06": {"a": 3.543}, "PBEsol": {"a": 3.555}}, "sites_in_r²SCAN": [["C", "8a", 0.125, 0.125, 0.125]], "origin_choice": 2, "starting_structure": "a measured one from the Crystallography Open Database"}, "the_guest's_place_in_r²SCAN_as_fractions_of_the_cell": [0.123, 0.125, 0.128], "nearby_atoms_in_r²SCAN_in_Å_from_the_guest_with_x_along_a_and_y_in_the_plane_of_a_and_b": [["W", 0.0, 0.0, 0.0], ["C", -1.07, 1.09, 1.07], ["C", 1.09, -1.08, 1.06], ["C", 1.08, 1.08, -1.08], ["C", -1.07, -1.08, -1.09], ["C", -1.82, 0.02, 1.82], ["C", -1.82, -0.02, -1.84], ["C", 1.84, -0.02, 1.81], ["C", -0.02, 1.84, 1.82], ["C", -1.82, -1.84, -0.04], ["C", 1.83, 0.02, -1.83], ["C", 0.04, -1.84, 1.82], ["C", 1.84, 1.84, -0.04], ["C", 0.04, 1.84, -1.84], ["C", -1.83, 1.84, 0.02], ["C", -0.02, -1.84, -1.84], ["C", 1.84, -1.84, 0.02]]}, "notes": {"on all the methods": ["These values are for this defect alone, spread at random, with no clusters or precipitates. The higher concentrations may be far more than the crystal can dissolve.", "A charged defect comes with free carriers or with other defects that balance its charge, and their own scattering is left out, as is any heat that carriers conduct. For a shallow dopant, the free carriers can scatter more than the dopant does.", "Scattering by the defect's spin, or by its hopping between equivalent distortions, is left out.", "Spin–orbit coupling is left out.", "In r²SCAN, the added resistivity at 1e20 per cm³ changes by 1.1% without the finest mesh of wavevectors, by relaxation times, and by 12% if the second neighbours' own force constants come from the strain alone.", "The pure crystal's own force constants and scattering rates were calculated once beforehand, in 65 core-hours, which the runs below leave out.", "VASP prints its BRMIX warning once in a charged cell's first, rough run, since that starts from neutral atoms' density. That one is harmless."]}, "run_times": ["r²SCAN relaxation in VASP, 2 runs (64 to 216 atoms): 342 to 1,068 s each on 32 vCPUs (AMD EPYC).", "r²SCAN relaxation in VASP (64 atoms): 64 s on 16 vCPUs (Intel Xeon).", "r²SCAN force constants in VASP, 3 runs (64 atoms): 1,274 to 4,359 s each on 16 vCPUs (AMD EPYC, Intel Xeon).", "the change in the force constants, and the supercell's stability, 6 runs: 2 to 3 s each on 4 vCPUs (AMD EPYC, Intel Xeon).", "r²SCAN force constants in VASP, 4 runs (216 atoms): 820 to 1,689 s each on 32 vCPUs (AMD EPYC, Intel Xeon).", "the T-matrix, and the Boltzmann equation in phono3py, 2 runs: 475 to 544 s each on 16 vCPUs (AMD EPYC, Intel Xeon).", "the scattering's phase shifts, for any resonances, 2 runs: 89 to 91 s each on 16 vCPUs (Intel Xeon).", "HSE06 relaxation in VASP, 2 runs (64 atoms): 364 to 708 s each on 16 vCPUs (AMD EPYC, Intel Xeon).", "HSE06 single point, with the orbitals' phases, in VASP (64 atoms): 244 s on 16 vCPUs (Intel Xeon).", "HSE06 force constants in VASP, 2 runs (64 atoms): 9,052 to 9,302 s each on 16 vCPUs (AMD EPYC, Intel Xeon).", "PBEsol relaxation in VASP, 3 runs (64 atoms): 70 to 299 s each on 16 vCPUs (AMD EPYC, Intel Xeon).", "PBEsol force constants in VASP (64 atoms): 1,000 s on 16 vCPUs (Intel Xeon).", "PBEsol relaxation in VASP, 2 runs (64 atoms): 208 to 365 s each on 32 vCPUs (AMD EPYC, Intel Xeon)."]}